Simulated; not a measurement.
{"formula": "Ba4FePu3O12", "space_group": "P-1", "property": "electric field gradients and quadrupole couplings", "method": {"name": "r²SCAN+U (U = 2.5 eV on Fe and 1 eV on Pu)", "program": "dft", "known_error": "In our tests on 74 crystals, none a known magnet or with a U, 83 quadrupole couplings lay typically 10% from the measured ones, but small ones can be far off, and in four salts with nearly degenerate d orbitals Fe's Mössbauer splittings were mostly 1.6 to 3 times too large."}, "notes": ["The gradients are for atoms at rest. Vzz is the tensor's principal value of largest size. A coupling is the size of eQVzz/h, for the isotope's tabulated quadrupole moment Q (Stone, IAEA, INDC(NDS)-0833, 2021). A site's number counts its element's sites in the structure's order.", "Spin–orbit coupling is left out, which can move the gradients at and beside Pu. In our tests it moved some heavy elements' by next to nothing, and Bi's in Bi₂Se₃ by over half.", "The gradients are those of the magnetic state, whose order, uneven filling of the orbitals or slight distortion can give a site a gradient or an asymmetry that the structure's symmetry forbids. Where it makes a site's atoms differ, the largest is given. An NQR line leaves out the hyperfine field of that order, which would split it.", "The remaining notes are on the crystal's structure and ground state.", "The crystal's structure is within 0.1 Å of space group C2/m.", "In our tests on oxides, the gap in r²SCAN with a U missed measured ones by 0.5 eV on average, and was about as often too wide as too narrow.", "r²SCAN+U can choose the wrong magnetic order, or give one to a crystal that really has none.", "With a U, an order of the d orbitals can distort a crystal far more than it really does."], "caution": "Some of these results are doubtful; see the notes after them.", "structure": {"cell": {"a": 7.426, "b": 7.441, "c": 7.451, "alpha": 109.72, "beta": 109.88, "gamma": 108.7}, "sites": [["Ba", "1a", 0, 0, 0], ["Ba", "1e", 0.5, 0.5, 0], ["Ba", "1f", 0.5, 0, 0.5], ["Ba", "1g", 0, 0.5, 0.5], ["Fe", "1b", 0, 0, 0.5], ["Pu", "1c", 0, 0.5, 0], ["Pu", "1d", 0.5, 0, 0], ["Pu", "1h", 0.5, 0.5, 0.5], ["O", "2i", 0.0288, 0.2513, 0.7834], ["O", "2i", 0.237, 0.9679, 0.7085], ["O", "2i", 0.2418, 0.5367, 0.2838], ["O", "2i", 0.2445, 0.2426, 0.5015], ["O", "2i", 0.2505, 0.7434, 0.0016], ["O", "2i", 0.4585, 0.251, 0.2075]], "relaxed_in": "r²SCAN+U (U = 2.5 eV on Fe and 1 eV on Pu)", "starting_structure": "a calculated one from the Alexandria database"}, "values": {"sites": {"Ba1": {"Vzz_1e21_V_per_m2": 11.4, "asymmetry": 0.25, "isotope": "137Ba", "quadrupole_coupling_size_MHz": 65.0, "highest_NQR_line_MHz": 32.8}, "Ba2": {"Vzz_1e21_V_per_m2": 10.1, "asymmetry": 0.08, "isotope": "137Ba", "quadrupole_coupling_size_MHz": 57.7, "highest_NQR_line_MHz": 28.9}, "Ba3": {"Vzz_1e21_V_per_m2": 10.8, "asymmetry": 0.46, "isotope": "137Ba", "quadrupole_coupling_size_MHz": 61.4, "highest_NQR_line_MHz": 31.7}, "Ba4": {"Vzz_1e21_V_per_m2": 11.6, "asymmetry": 0.28, "isotope": "137Ba", "quadrupole_coupling_size_MHz": 66.3, "highest_NQR_line_MHz": 33.6}, "Fe": {"Vzz_1e21_V_per_m2": 5.97, "asymmetry": 0.67}, "Pu1": {"Vzz_1e21_V_per_m2": null}, "Pu2": {"Vzz_1e21_V_per_m2": null}, "Pu3": {"Vzz_1e21_V_per_m2": null}, "O1": {"Vzz_1e21_V_per_m2": 5.1, "asymmetry": 0.15, "Vzz_axis": "along its bonds to Fe and Pu", "isotope": "17O", "quadrupole_coupling_size_MHz": 3.16, "highest_NQR_line_MHz": 0.944}, "O2": {"Vzz_1e21_V_per_m2": 2.59, "asymmetry": 0.23, "Vzz_axis": "towards a neighbouring Fe", "isotope": "17O", "quadrupole_coupling_size_MHz": 1.61, "highest_NQR_line_MHz": 0.477}, "O3": {"Vzz_1e21_V_per_m2": 1.46, "asymmetry": 0.18, "Vzz_axis": "towards a neighbouring Pu", "isotope": "17O", "quadrupole_coupling_size_MHz": 0.902, "highest_NQR_line_MHz": 0.269}, "O4": {"Vzz_1e21_V_per_m2": 2.62, "asymmetry": 0.51, "Vzz_axis": "along its bonds to Fe and Pu", "isotope": "17O", "quadrupole_coupling_size_MHz": 1.62, "highest_NQR_line_MHz": 0.464}, "O5": {"Vzz_1e21_V_per_m2": 1.19, "asymmetry": 0.18, "Vzz_axis": "towards a neighbouring Pu", "isotope": "17O", "quadrupole_coupling_size_MHz": 0.735, "highest_NQR_line_MHz": 0.219}, "O6": {"Vzz_1e21_V_per_m2": -0.56, "asymmetry": 0.96, "Vzz_axis": "at 54° to its shortest bond (to Pu)", "isotope": "17O", "quadrupole_coupling_size_MHz": 0.347, "highest_NQR_line_MHz": 0.093}}}, "ground_state": {"method": "r²SCAN+U", "program": "dft", "energy_above_hull_meV_per_atom": 48, "magnetic_order": "ferrimagnetic", "kind_of_order_is_decided_in_this_method": false}, "notes_on_the_results": {"notes": ["In 10²¹ V/m², Vzz comes out as +20.9 (asymmetry 0.34) at Pu1, −32.3 (asymmetry 0.30) at Pu2 and −22.0 (asymmetry 0.50) at Pu3. That isn't given as a value, since the f shell may be partly filled, and this calculation can't be relied on for which of its orbitals are filled.", "By Löwdin's projections, O1's p orbital along the axis of Vzz holds 1.56 electrons, and the two across it 1.67 each on average; O2's p orbital along the axis of Vzz holds 1.63 electrons, and the two across it 1.68 each on average; O4's p orbital along the axis of Vzz holds 1.62 electrons, and the two across it 1.67 each on average. These counts move charge from anions to cations, so they compare only between sites with like neighbours, and to about 0.03 electron. In our tests an imbalance of under 0.2 electron followed the gradient poorly.", "Where the asymmetry is near 1, Vzz's sign and axis say little.", "The remaining notes are on the crystal's structure and ground state.", "The crystal's relaxation began in space group Im-3m with 20 atoms in the primitive cell, and didn't keep that symmetry.", "The ground state's moments on plutonium are the spins alone, without the orbital moments that spin–orbit coupling brings. The real moments on plutonium, and their order, may be quite different, or they may vanish.", "The magnetic order is undecided, since the lowest states are too close to rank with confidence.", "The electrons with a U may settle in several states, and this is the lowest that a search found in this cell."]}, "run_times": {"this_property": ["r²SCAN+U single point with electric field gradients (20 atoms, 5×5×5 k-mesh, spin-polarised): 4.0 min on 16 vCPUs (Intel Xeon).", "r²SCAN+U single point (20 atoms, 5×5×5 k-mesh, spin-polarised): 4.0 min on 16 vCPUs (Intel Xeon).", "Together these used 2.1 vCPU-hours."]}}